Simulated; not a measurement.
{"formula": "Y2SeBr2", "space_group": "R-3m", "property": "relaxed structure and formation energy", "method": {"name": "r²SCAN+rVV10", "program": "our DFT code", "known_error": "On layered crystals in our tests, it missed measured formation enthalpies by 0.08 eV per atom and volumes by 1.9% on average. Its competing phases and elements may have used any of our builds. Put on one zero, their energies agreed within 0.13 meV per atom in nine of ten, but about one magnetic run in fifty ended in another state."}, "notes": ["A learned potential took the relaxation's first steps, and DFT finished it. No distortion of lower symmetry was looked for, except any that an order of spins or orbitals brings, so the crystal may be unstable against one.", "The hull is built from a list of measured and predicted phases of these elements, in the same method. Most of those were relaxed by a learned potential and then loosely by DFT, which in a few left the potential's cell as it was.", "In our tests the cohesive energies of 22 transition metals missed by 0.4 eV per atom on average, and a compound carries its elements' errors in proportion.", "The states at the Fermi level are averaged over about 0.1 eV.", "The formation energy is relative to hcp Y (ferromagnetic in r²SCAN+rVV10, unlike the real metal; the moments lower that metal by about 40 meV per Y atom), trigonal Se and solid Br₂."], "caution": "Some of these results are doubtful; see the notes after them.", "values": {"formation_energy_eV_per_atom": -1.989, "energy_above_hull_meV_per_atom": 0, "cohesive_energy_eV_per_atom": 4.86, "band_gap_eV": 0.0, "states_at_fermi_level_per_eV_per_atom": 0.38, "unenhanced_sommerfeld_coefficient_mJ_per_K2_per_mol_of_atoms": 0.89, "density_g_per_cm3": 5.04, "volume_Å3_per_atom": 27.46, "magnetic_order": "none", "dimensions_of_bonding": 2, "is_polar": false, "nearest_neighbours_Å": {"Y–Se": 2.79, "Y–Br": 2.94}, "neighbours": {"Y": "3 Se at 2.79 Å and 3 Br at 2.94 Å [YSe₃Br₃ octahedron]", "Se": "6 Y at 2.79 Å", "Br": "3 Y at 2.94 Å"}, "shortest_distances_of_other_pairs_Å": {"Y–Y": 3.85}, "lowest_mixture_of_other_formulas": [{"formula": "YBr2", "space_group": "P6_3/mmc", "share_of_atoms": 0.6, "formation_energy_eV_per_atom": -1.941, "structure_is_by_analogy": true}, {"formula": "YSe", "space_group": "Fm-3m", "share_of_atoms": 0.4, "formation_energy_eV_per_atom": -2.041, "structure_is_from": "the Materials Project"}], "energy_above_that_mixture_meV_per_atom": -8}, "structure": {"cell": {"a": 4.044, "c": 29.082}, "sites": [["Y", "6c", 0, 0, 0.3859], ["Se", "3a", 0, 0, 0], ["Br", "6c", 0, 0, 0.2196]], "relaxed_in": "r²SCAN+rVV10", "before_relaxation": {"source": "a calculated one from the Alexandria database", "space_group": "C2/m", "cell": {"a": 7.074, "b": 4.086, "c": 11.164, "beta": 103.49}, "sites": [["Y", "4i", 0.2817, 0, 0.8593], ["Se", "2a", 0, 0, 0], ["Br", "4i", 0.4459, 0, 0.3063]]}}, "repeats": [{"of": "relaxation and ground state", "report": ["VASP relaxed Y₂SeBr₂ again in r²SCAN+rVV10, from our DFT code's structure but with its own starting spins, with VASP's own PAW files and energies of the elements. Our DFT code's values are in brackets.", "It has space group R-3m, with a = 4.049 Å (4.044 Å), c = 29.102 Å (29.082 Å), and no atom shifted by more than 0.005 Å within the cell.", "Formation energy: −1.983 eV per atom (−1.989).", "Volume: 27.54 Å³ per atom (27.46).", "Gap: 0.00 eV (0.00)."], "run_times": {"this_calculation": ["The learned potential PET-OMat, finite-difference Hessian to precondition DFT's relaxation, 2 runs (5 atoms): 12 s each on 4 vCPUs (AMD EPYC)."]}}], "notes_on_the_results": {"notes": ["The crystal's relaxation moved far from the starting structure.", "The crystal's relaxation began in space group C2/m with 5 atoms in the primitive cell, and ended within 0.03 Å of the higher symmetry of space group R-3m.", "Through its 3 Se and 3 Br, Y shares edges with 9 Y, and corners with 3 Y (Y–Se–Y 180°).", "The strongest bonds, judged by their lengths, form layers, and the shortest contact between those is Br–Br at 3.86 Å.", "Another structure of this formula, one from Alexandria in space group C2/m, is level with the crystal, and has nearly the same volume.", "No lower state came from starting with parallel spins."]}, "run_times": {"relaxation_and_ground_state": ["The learned potential PET-MAD, first guess at the structure, which DFT may not use (5 atoms): 27 s on 4 vCPUs (AMD EPYC).", "Our DFT code, r²SCAN+rVV10 single point, 4 runs (5 atoms): from 7 s (338 k-points, light settings) to 13 s (72 k-points, spin-polarised) on 4 vCPUs (Intel Xeon), summing to 42 s.", "Our DFT code, r²SCAN+rVV10 relaxation, 2 runs (5 atoms): 13 s (722 k-points, 5 steps) and 21 s (243 k-points, 11 steps) on 16 vCPUs (Intel Xeon).", "Our DFT code, r²SCAN+rVV10 relaxation (5 atoms, 338 k-points, 5 steps): 19 s on 4 vCPUs (Intel Xeon).", "Our DFT code, r²SCAN+rVV10 single point with band energies (5 atoms, 392 k-points, bands at 208 k-points): 8 s on 16 vCPUs (Intel Xeon).", "Together these used 17 vCPU-minutes."]}}